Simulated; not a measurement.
{"formula": "Ba2MnWO6", "space_group": "Fm-3m", "property": "shifts of the vibrations at Γ with pressure", "method": {"name": "harmonic modes at Γ, from force constants by displacements in r²SCAN+U, in cells with 2% less and more volume, with the shape and atoms relaxed, in the same magnetic order", "program": "The DFT code, with our own scripts for the modes and their slopes", "known_error": "We haven't tested a magnet's slopes against measurement, but in 14 insulators without moments, half of 62 measured slopes, all under 10 cm⁻¹ per GPa, were met within 0.4."}, "notes": ["A Grüneisen parameter is −d ln ν/d ln V, and a slope is that times the frequency over the bulk modulus, both at zero pressure and 0 K.", "In our tests, two codes' Grüneisen parameters differed by up to 0.15 for lines above 170 cm⁻¹, and mostly by up to 0.4 for those from 90 to 150, and none under 90 was compared. For a line near 90 cm⁻¹ that pressure softens fast, they were −5.9 and −4.4.", "Polar modes are taken at their transverse frequencies.", "The magnetic order lowers the symmetry, and so splits some lines. Their means are given.", "The values leave out spin–orbit coupling.", "The remaining notes are on the crystal's structure and ground state.", "In our tests on oxides of divalent Mn or Ni, the gap in r²SCAN with a U was mostly too narrow, by up to 1.8 eV.", "r²SCAN+U can choose the wrong magnetic order, or give one to a crystal that really has none."], "structure": {"cell": {"a": 8.223}, "sites": [["Ba", "8c", 0.25, 0.25, 0.25], ["Mn", "4a", 0, 0, 0], ["W", "4b", 0.5, 0.5, 0.5], ["O", "24e", 0.2656, 0, 0]], "relaxed_in": "r²SCAN+U (U = 1.7 eV on Mn and 3 eV on W)", "starting_structure": "a calculated one from the Materials Project"}, "values": {"highest_mode_slope_cm-1_per_GPa": 5.4, "highest_mode_gruneisen_parameter": 0.9, "least_gruneisen_parameter_of_modes_from_50_cm-1": 0.25, "modes": [{"frequency_cm-1": 88, "symmetry": "T1g", "allowed_in": "neither Raman nor infrared", "gruneisen_parameter": 1.5, "slope_cm-1_per_GPa": 1.0, "kinetic_energy_and_motion": "O 100%; turns WO₆ groups"}, {"frequency_cm-1": 111, "symmetry": "T2g", "allowed_in": "Raman", "gruneisen_parameter": 2.3, "slope_cm-1_per_GPa": 1.9, "kinetic_energy_and_motion": "Ba 100%"}, {"frequency_cm-1": 119, "symmetry": "T1u", "allowed_in": "infrared", "gruneisen_parameter": 3.4, "slope_cm-1_per_GPa": 3.0, "kinetic_energy_and_motion": "Ba 53%, W 24%, O 21%"}, {"frequency_cm-1": 184, "symmetry": "T1u", "allowed_in": "infrared", "gruneisen_parameter": 3.15, "slope_cm-1_per_GPa": 4.3, "kinetic_energy_and_motion": "Mn 78%, O 21%; stretches Mn–O"}, {"frequency_cm-1": 227, "symmetry": "T2u", "allowed_in": "neither Raman nor infrared", "gruneisen_parameter": 0.25, "slope_cm-1_per_GPa": 0.4, "kinetic_energy_and_motion": "O 100%; bends WO₆ groups"}, {"frequency_cm-1": 292, "symmetry": "T1u", "allowed_in": "infrared", "gruneisen_parameter": 0.29, "slope_cm-1_per_GPa": 0.6, "kinetic_energy_and_motion": "O 45%, W 43%; bends WO₆ groups"}, {"frequency_cm-1": 419, "symmetry": "T2g", "allowed_in": "Raman", "gruneisen_parameter": 0.45, "slope_cm-1_per_GPa": 1.4, "kinetic_energy_and_motion": "O 100%; bends WO₆ groups"}, {"frequency_cm-1": 555, "symmetry": "Eg", "allowed_in": "Raman", "gruneisen_parameter": 1.74, "slope_cm-1_per_GPa": 7.2, "kinetic_energy_and_motion": "O 100%; stretches W–O antisymmetrically"}, {"frequency_cm-1": 573, "symmetry": "T1u", "allowed_in": "infrared", "gruneisen_parameter": 1.49, "slope_cm-1_per_GPa": 6.3, "kinetic_energy_and_motion": "O 97%; stretches W–O antisymmetrically"}, {"frequency_cm-1": 815, "symmetry": "A1g", "allowed_in": "Raman", "gruneisen_parameter": 0.9, "slope_cm-1_per_GPa": 5.4, "kinetic_energy_and_motion": "O 100%; stretches W–O symmetrically"}], "bulk_modulus_GPa": 135}, "measured": ["The measured highest zone-centre phonon that isn't an LO mode is 810 cm⁻¹ (quoted by Andrews et al., Dalton Transactions, 2015).", "A measured frequency includes anharmonicity, which a harmonic one leaves out, and a mode that the measurement doesn't see can lie higher."], "ground_state": {"method": "r²SCAN+U", "program": "dft", "energy_above_hull_meV_per_atom": 0, "magnetic_order": "antiferromagnetic"}, "notes_on_the_results": {"notes": ["A separate calculation of its harmonic spectrum, by frozen waves, found no imaginary mode at its own wavevectors."]}, "run_times": {"this_property": ["r²SCAN+U relaxation in a fixed cell, 5 runs (20 atoms, 196 k-points, spin-polarised): from 22 s (3 steps) to 29 s (4 steps) on 16 vCPUs (AMD EPYC), summing to 2.0 min.", "r²SCAN+U finite-difference Γ-point phonons with their ground state, 3 runs (20 atoms, 64 k-points, spin-polarised): 2.7 to 2.9 min each on 16 vCPUs (AMD EPYC), summing to 8.4 min.", "Together these used 2.8 vCPU-hours."]}}